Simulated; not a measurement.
{"formula": "Sr2MnNbO6", "space_group": "I4/mmm", "property": "lattice thermal conductivity", "of": {"temperature_K": 300}, "method": {"name": "harmonic phonons by finite displacements in r²SCAN+U", "program": "Our DFT code for the forces and phonopy 4.13 for the interpolation, with our own scripts for the force constants and sums", "known_error": "In our tests of r²SCAN, 11 of 136 crystals with a measured structure had an imaginary mode, and in 7 crystals whose lowest mode was at 20i to 73i cm⁻¹, VASP's lay within 9 cm⁻¹ of it."}, "notes": ["Its magnetic state has less symmetry than its space group, as has any distortion that comes with it, which can split modes, and where it makes two kinds of one named point, the softer is listed.", "The remaining notes are on the crystal's structure and ground state.", "In our tests on oxides, the gap in r²SCAN with a U missed measured ones by 0.5 eV on average, and was about as often too wide as too narrow.", "r²SCAN+U can choose the wrong magnetic order, or give one to a crystal that really has none."], "caution": "Some of these results are doubtful; see the notes after them.", "structure": {"cell": {"a": 5.506, "c": 8.3}, "sites": [["Sr", "4d", 0, 0.5, 0.25], ["Mn", "2a", 0, 0, 0], ["Nb", "2b", 0, 0, 0.5], ["O", "4e", 0, 0, 0.2636], ["O", "8h", 0.2458, 0.2458, 0]], "relaxed_in": "r²SCAN+U (U = 1.7 eV on Mn)", "starting_structure": "a calculated one from the Materials Project"}, "values": {"conductivity_W_per_m_K": null}, "ground_state": {"method": "r²SCAN+U", "program": "our DFT code", "energy_above_hull_meV_per_atom": 8, "magnetic_order": "antiferromagnetic"}, "notes_on_the_results": {"notes": ["No conductivity was calculated, since the Boltzmann equation needs every phonon to be real.", "There are imaginary modes at 4 of the 5 wavevectors that were calculated. The lowest calculated mode is 126i cm⁻¹ at Γ. It has 100% of its kinetic energy on O, and moves the atoms mostly perpendicular to c. O moves furthest. So the crystal would distort at 0 K, unless zero-point motion prevents it. Heat can make such a structure stable, which harmonic phonons can't show.", "The remaining notes are on the crystal's structure and ground state.", "The crystal lies 8 meV per atom above another structure of this formula, one from the Materials Project in space group P2_1/m."]}, "run_times": {"this_property": ["Our DFT code, r²SCAN+U single point, 47 runs (spin-polarised): from 24 s (20 atoms, 256 k-points) to 3.8 min (40 atoms, 128 k-points) on 16 vCPUs, summing to 91 min.", "Our DFT code, PBEsol+U single point, 5 runs (20 atoms, spin-polarised): from 14 s (32 k-points) to 28 s (32 k-points, light settings) on 4 vCPUs (Intel Xeon), summing to 1.9 min.", "Our DFT code, PBEsol+U single point (20 atoms, 256 k-points, spin-polarised): 14 s on 16 vCPUs (Intel Xeon).", "Our DFT code, PBEsol+U search for the lowest filling of the orbitals, 2 runs (20 atoms, 16 k-points, spin-polarised, light settings): 12 to 24 s each on 4 vCPUs (Intel Xeon).", "Our DFT code, PBEsol+U relaxation (20 atoms, 72 k-points, spin-polarised, 6 steps): 15 s on 16 vCPUs (Intel Xeon).", "Our DFT code, PBEsol+U single point with band energies, 3 runs (20 atoms, 150 k-points, spin-polarised): from 14 s (bands at 7 k-points) to 71 s (bands at 110 k-points) on 16 vCPUs (Intel Xeon), summing to 1.7 min.", "Our DFT code, PBEsol+U DFPT permittivity and Born charges with their ground state (20 atoms, 96 k-points, further k-points of its own for the field's response, spin-polarised): 2.9 min on 16 vCPUs (Intel Xeon).", "phonopy, phonon spectrum and thermal properties from given force constants (10 atoms): 3 s on 4 vCPUs (Intel Xeon).", "phonopy, phonon density of states from given force constants (10 atoms): 2 s on 4 vCPUs (Intel Xeon).", "Together these used 26 vCPU-hours."]}}